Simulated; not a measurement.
{"formula": "La6Sb3P2Te", "space_group": "C2/m", "property": "Mössbauer parameters", "of": {"nucleus": "121Sb"}, "method": {"name": "r²SCAN+rVV10", "program": "dft", "known_error": "In our tests its isomer shifts missed 16 measured ones by 0.5 mm/s on average, and its quadrupole couplings missed 83 measured ones of various elements, three of them Sb's, by 10% in the median."}, "notes": ["The parameters are for atoms at rest. Velocities are for the γ ray of 37.13 keV. The coupling is eQVzz, for the ground level's tabulated quadrupole moment Q of −543 mb (Stone, IAEA, INDC(NDS)-0833, 2021). A site's number counts its element's sites in the structure's order.", "The isomer shift is against InSb, from the density at the nucleus by a straight line that is fitted to the measured shifts of 16 sites. In our tests that line put InSb itself at +0.47 mm/s, and not at zero. How well it ranks similar crystals hasn't been tested.", "Spin–orbit coupling is left out, which can move the gradients at and beside Sb and Te. In our tests it moved some heavy elements' by next to nothing, and Bi's in Bi₂Se₃ by over half."], "caution": "Some of these results are doubtful; see the notes after them.", "structure": {"cell": {"a": 19.561, "b": 4.484, "c": 9.018, "beta": 103.14}, "sites": [["La", "4i", 0.1711, 0, 0.6013], ["La", "4i", 0.1718, 0, 0.073], ["La", "4i", 0.4919, 0, 0.2401], ["Sb", "2a", 0, 0, 0], ["Sb", "4i", 0.3376, 0, 0.6669], ["P", "4i", 0.3319, 0, 0.1652], ["Te", "2c", 0, 0, 0.5]], "relaxed_in": "r²SCAN+rVV10", "starting_structure": "a calculated one from the Alexandria database"}, "values": {"sites": {"Sb1": {"isomer_shift_mm_per_s": 1.06, "quadrupole_coupling_mm_per_s": -1.39, "Vzz_1e21_V_per_m2": 3.17, "asymmetry": 0.7, "Vzz_axis": "towards a neighbouring La"}, "Sb2": {"isomer_shift_mm_per_s": 1.06, "quadrupole_coupling_mm_per_s": 0.88, "Vzz_1e21_V_per_m2": -2.01, "asymmetry": 0.32, "Vzz_axis": "at 19° to its shortest bond (to La)"}}, "mean_isomer_shift_mm_per_s": 1.06}, "ground_state": {"method": "r²SCAN+rVV10", "program": "dft", "energy_above_hull_meV_per_atom": 34, "magnetic_order": "none"}, "notes_on_the_results": {"notes": ["At Sb2, a coarser mesh of k-points changes the quadrupole coupling by 0.05 mm/s.", "By Löwdin's projections, Sb1's valence shell holds 1.51 s and 3.87 p electrons, of which the p orbital along the axis of Vzz holds 1.30 electrons, and the two across it 1.29 each on average; Sb2's valence shell holds 1.55 s and 3.90 p electrons, of which the p orbital along the axis of Vzz holds 1.30 electrons, and the two across it 1.30 each on average. These counts move charge from anions to cations, so they compare only between sites with like neighbours, and to about 0.03 electron. In our tests an imbalance of under 0.2 electron followed the gradient poorly. In a few test crystals an s electron was worth about −19 mm/s of shift, and a p electron +1."]}, "run_times": {"this_property": ["r²SCAN+rVV10 single point with electric field gradients, 2 runs (12 atoms): 22 s (270 k-points) and 34 s (588 k-points) on 16 vCPUs (AMD EPYC).", "r²SCAN+rVV10 single point (12 atoms, 270 k-points): 33 s on 16 vCPUs (AMD EPYC).", "Together these used 24 vCPU-minutes."]}}